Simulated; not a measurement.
{"formula": "VCr2Ir3", "space_group": "Cmmm", "property": "altermagnetism and spin splitting", "method": {"name": "r²SCAN", "program": "dft", "known_error": "Its classing of a given order agreed with a second analysis for all 137 antiferromagnets in our tests, so it is as sure as the calculated order and structure."}, "notes": ["In the calculated order, spins are opposed in all of the Cr–Cr pairs at 2.71 Å and in none at 3.62 Å. The real crystal's pattern can be another.", "The values leave out spin–orbit coupling.", "The remaining notes are on the crystal's structure and ground state.", "r²SCAN puts the magnetic metals Cr, Fe and Co too low in energy beside many of their compounds, so one that has been made can seem unstable, most of all where that element is among its competing phases.", "r²SCAN can give a metal moments that are too large, or that the real one lacks, and can choose the wrong order.", "r²SCAN's large moments on Cr made several metals' volumes over 5% too large in our tests."], "values": {"is_altermagnet": false, "largest_spin_moment_within_a_sphere_μB": 2.53}, "structure": {"cell": {"a": 3.857, "b": 11.683, "c": 3.619}, "sites": [["V", "2a", 0, 0, 0], ["Cr", "4i", 0, 0.3316, 0], ["Ir", "2c", 0.5, 0, 0.5], ["Ir", "4j", 0, 0.1656, 0.5]], "relaxed_in": "r²SCAN", "starting_structure": "a calculated one from the Alexandria database"}, "ground_state": {"method": "r²SCAN", "program": "dft", "energy_above_hull_meV_per_atom": 1, "magnetic_order": "antiferromagnetic"}, "notes_on_the_results": {"notes": ["It isn't an altermagnet, since an inversion takes one spin's atoms to the other's, which makes the two spins' bands the same at every k-point. None of the orders that were searched is one."]}}